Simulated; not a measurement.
{"formula": "BaCa2Al2Ge2", "space_group": "Immm", "property": "orbital make-up of the electronic states", "method": {"name": "r²SCAN, with Löwdin's projections of the states", "program": "our DFT code", "known_error": "In our tests on 61 crystals, our DFT code and VASP agreed within 0.05 eV on a centre and 1 point on a share nine times in ten, but another choice of orbitals often changes a share by 10 to 60% of itself, and typically moves a centre by 0.1 eV, or by 0.3 for an early metal's d and 0.7 for a metal's p."}, "notes": ["Our DFT code projects the states on free atoms' orbitals, made orthogonal by Löwdin's method, and our own script averages over energy, so counts and shares are approximate.", "A shell's centre is the mean energy of the middle 80% of its filled states, over all its element's atoms, and its marks are the means around their 10% and 90% points. Its count includes its share of the bonds, so a formally empty shell has one too.", "Energies are from the Fermi level, and states are counted down to −17 eV. A shell may have gaps between its marks, so its centre is a mean and needn't be a level. Weight in a distant band can pull a mark far out, and the centre too.", "Densities of states are of both spins, and are converged to about 5%, except beside narrow peaks and in dips. Those at the Fermi level are averaged over about 0.1 eV, so beside a steep edge they take in its tail.", "The rest of the states lies in shells that aren't named, such as most elements' outer s, or in no orbital, as between the atoms. Most metals' empty p shells aren't projected on, so their neighbours' counts and shares take in part of that weight.", "The empty d shells of Ba and Ca are projected on for the shares, and not for the counts.", "The d shells of Ba and Ca are wide enough to take in part of the neighbours' states, so their weight at the Fermi level can be too high.", "These states are calculated without spin–orbit coupling, which would split Ba 5p."], "values": {"filled_shells": {"Ba 5p": {"electrons_per_atom": 5.9, "centre_eV": -13.36, "lower_mark_eV": -13.5, "upper_mark_eV": -12.4}, "Al 3p": {"electrons_per_atom": 2.6, "centre_eV": -2.51, "lower_mark_eV": -8.5, "upper_mark_eV": -0.4}, "Ge 4s": {"electrons_per_atom": 1.5, "centre_eV": -8.3, "lower_mark_eV": -9.1, "upper_mark_eV": -4.4}, "Ge 4p": {"electrons_per_atom": 3.8, "centre_eV": -1.96, "lower_mark_eV": -4.3, "upper_mark_eV": -0.8}}, "states_at_the_fermi_level_per_eV_per_atom": 0.28, "mean_states_per_eV_per_atom_in_ranges_from_the_fermi_level": {"−1.5 to 0 eV": 0.57, "−0.3 to 0 eV": 0.4, "0 to 0.3 eV": 0.26, "0 to 1.5 eV": 0.43}, "shares_at_the_fermi_level_percent": {"Ba 5d": 29, "Al 3p": 24, "Ca 3d": 23, "Ge 4p": 17, "the rest": 7}, "states_at_the_fermi_level_per_eV_per_atom_of_its_element": {"Ba 5d": 0.57, "Ca 3d": 0.23, "Al 3p": 0.24, "Ge 4s": 0.002, "Ge 4p": 0.17}}, "structure": {"cell": {"a": 4.223, "b": 4.84, "c": 18.661}, "sites": [["Ba", "2a", 0, 0, 0], ["Ca", "4j", 0.5, 0, 0.1875], ["Al", "4i", 0, 0, 0.4285], ["Ge", "4j", 0.5, 0, 0.3522]], "relaxed_in": "r²SCAN", "starting_structure": "a calculated one from the Open Quantum Materials Database"}, "ground_state": {"method": "r²SCAN", "program": "our DFT code", "energy_above_hull_meV_per_atom": 11, "magnetic_order": "none"}, "notes_on_the_results": {"notes": ["Within 1.5 eV of the Fermi level the density of states, per eV and atom and averaged over about 0.1 eV, is highest (0.90) at −1.40 eV. It stays above half of that from −2.28 to −0.83 eV, which reaches beyond those 1.5 eV. Within 1.5 eV of the Fermi level it is lowest (0.23) at +0.50 eV."]}, "run_times": {"this_property": ["Our DFT code, r²SCAN single point with density of states, 2 runs (7 atoms, 9×9×9 k-mesh, 16×16×16 k-mesh for the density of states): 27 to 28 s each on 16 vCPUs (AMD EPYC).", "Of these, the runs added for the analysis of the shells (methods run: r²SCAN) used 7.2 vCPU-minutes.", "Of these, the runs added for the analysis of the Fermi level (methods run: r²SCAN) used 7.5 vCPU-minutes.", "A calculation may also rest on runs that weren't added for it."]}}